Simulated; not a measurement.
{"formula": "NaTbSe2", "space_group": "R-3m", "property": "band gap", "method": {"name": "HSE06, without phonons or spin–orbit coupling", "program": "our DFT code", "known_error": "In our tests on six semiconductors with 4f electrons in the core, HSE06's gap was narrower than the measured one, mostly an edge of absorption, by 0.35 eV on average and by up to 0.6."}, "notes": ["Real 4f levels can lie within the gap, and absorb light below it.", "Coordinates of k are in the reciprocal axes of the conventional cell.", "The remaining notes are on the crystal's structure and ground state.", "Tb is calculated as trivalent, with its 4f electrons held in the core, so their moment and levels are left out. Its PAW file is pslibrary's, regenerated with an added f projector that was set by agreement with VASP."], "values": {"band_gap_eV": 2.59, "gap_type": "indirect", "valence_top_at": "Γ", "conduction_bottom_at": "zone-boundary point k = (0, 0.5, 1)", "least_direct_gap_eV": 3.6, "least_direct_gap_at": "zone-boundary point k = (0, 0.5, 1)"}, "structure": {"cell": {"a": 4.122, "c": 20.594}, "sites": [["Na", "3a", 0, 0, 0], ["Tb", "3b", 0, 0, 0.5], ["Se", "6c", 0, 0, 0.2446]], "relaxed_in": "r²SCAN+rVV10", "starting_structure": "a calculated one from the Materials Project"}, "ground_state": {"method": "r²SCAN+rVV10", "program": "our DFT code", "energy_above_hull_meV_per_atom": 0, "band_gap_eV": 2.15, "magnetic_order_without_4f_moments": "none"}, "run_times": {"this_property": ["Our DFT code, HSE06 single point with band energies (4 atoms, 108 k-points, bands at 1 k-point): 11 s on 16 vCPUs (AMD EPYC)."]}}